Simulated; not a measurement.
{"formula": "Pu2BrF4", "space_group": "R-3m", "property": "magnetic ground state among collinear orders", "method": {"name": "r²SCAN", "program": "dft", "known_error": "On compounds of Ce, Yb and the actinides in our tests, it told rightly whether a magnet has a net moment or is an antiferromagnet in 29 of 41, and gave moments to 30 of 43 that have no magnetic order."}, "notes": ["The moments are spins alone, and a site's is that within a sphere whose radius is about 0.4 of its atom's shortest bond.", "The values with spin–orbit coupling rest on a further run, with no atom moved and the spins started along c. All the others leave it out. A small change in an actinide's spin doesn't show that the coupling matters little.", "The polarisation is averaged over about 0.1 eV.", "A partly filled 5f shell has several states in r²SCAN, and a calculation can end in one that is up to 0.1 eV per atom above the lowest, with another gap and another ranking of the magnetic orders. In our tests, r²SCAN's volumes for metals with moments on plutonium ran from 6% too small to 10% too large.", "The moments on plutonium are the spins alone, without the orbital moment, which opposes the spin and is usually as large or larger. The real moments on plutonium, and their order, may be quite different, and in many such metals they vanish. With five 5f electrons plutonium's real moment is about 1 μB at most, and with six it is zero, so a larger spin here doesn't mean a larger real moment.", "Without a U, r²SCAN can turn an insulating oxide or halide with moments into a metal.", "r²SCAN can give a metal moments that are too large, or that the real one lacks, and can choose the wrong order."], "caution": "Some of these results are doubtful; see the notes after them.", "values": {"magnetic_order": "ferromagnetic", "kind_of_order_is_decided_in_this_method": false, "net_moment_μB_per_formula_unit": 11.0, "magnetisation_T": 1.06, "site_moments_μB": {"Pu": 4.84}, "spin_polarisation_at_fermi_level_percent": 100, "whole_band_gap_of_the_insulating_spin_eV": 6.06, "with_spin_orbit": {"sizes_of_spin_moments_μB": {"Pu": 4.68}, "net_spin_moment_μB_per_formula_unit": 10.71}, "without_it_on_the_same_k_points": {"sizes_of_spin_moments_μB": {"Pu": 4.84}, "net_spin_moment_μB_per_formula_unit": 11.0}, "list_of_orders_from_another_structure_or_filling": [{"order": "spins opposed in 2/3 of the Pu–Pu pairs at 4.17 Å, 2/3 at 5.22 Å and none at 6.68 Å", "energy_meV_per_magnetic_atom": -26}, {"order": "spins opposed in 5/9 of the Pu–Pu pairs at 4.17 Å, 2/3 at 5.22 Å and none at 6.68 Å", "energy_meV_per_magnetic_atom": -20}, {"order": "spins opposed in 5/9 of the Pu–Pu pairs at 4.17 Å, 1/3 at 5.22 Å and all at 6.68 Å", "energy_meV_per_magnetic_atom": -15.7}, {"order": "spins opposed in 2/3 of the Pu–Pu pairs at 4.17 Å, 1/3 at 5.22 Å and all at 6.68 Å", "energy_meV_per_magnetic_atom": -9.3}, {"order": "parallel spins", "energy_meV_per_magnetic_atom": 0}]}, "structure": {"cell": {"a": 4.171, "c": 24.104}, "sites": [["Pu", "6c", 0, 0, 0.2372], ["Br", "3a", 0, 0, 0], ["F", "6c", 0, 0, 0.1372], ["F", "6c", 0, 0, 0.4254]], "relaxed_in": "r²SCAN", "starting_structure": "a calculated one from the Alexandria database"}, "ground_state": {"method": "r²SCAN", "program": "dft", "energy_above_hull_meV_per_atom": 0}, "notes_on_the_results": {"notes": ["By their coarse meshes of k-points, the list's energies can be several meV off.", "The magnetic order is undecided, since the lowest states are too close to rank with confidence. One of them has opposed spins and no net moment, and the values are for another. The pairs that Br bridges at over 140° are Pu–Br–Pu at 6.68 Å (180°).", "No state is clearly lower than this one, of those found from 12 collinear starts. The list's distances and energies, per Pu, are from rougher runs with fewer k-points, on the structure to which parallel spins first relaxed. With the two compared states relaxed and with the full k-points, the best other state lies 0.2 meV per Pu lower. That is so slight that parallel spins are shown by convention. The list leaves out further states, from +6.1 up.", "Parallel spins gain 32 meV per Pu on leaving the crystal's symmetry, under which the electrons share a degenerate level's orbitals equally. That comes from filling some of those orbitals rather than others, together with the distortion, and mostly from the filling if the atoms hardly move.", "Spin–orbit coupling, which the search of orders leaves out, splits an f shell's levels by itself, so the real crystal may gain nothing by distorting.", "A distortion to a lower symmetry strains the crystal by up to 0.9% and shifts atoms by up to 0.05 Å, which is averaged out in the structure that is given. Before that averaging, Pu has 7 F at 2.40 to 2.62 Å.", "The list is from before parallel spins gained 32 meV per Pu, so its differences hold much of that gain, and aren't couplings of the spins.", "It is a half-metal, with its gap in the minority spin. DFT can miss strong correlation in the 5f bands of plutonium, so the real states at the Fermi level may be quite different."]}}